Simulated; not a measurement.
{"title": "A matched pair for the selective deposition of HfO₂: HfCl₄, with Hacac as the inhibitor, on TaN(100) and on SiO₂", "precursor": "HfCl₄ [hafnium tetrachloride]", "inhibitor": "Hacac [acetylacetone (enol)]", "series": ["Selective deposition: HfCl₄ [hafnium tetrachloride], after Hacac [acetylacetone (enol)], on two surfaces. The first is each member in turn, and the second is amorphous SiO₂ with 4.1 OH per nm²", "Selective deposition: each precursor, after Hacac [acetylacetone (enol)], on two surfaces. The first is bare cubic TaN(100), distorted, and the second is amorphous SiO₂ with 4.1 OH per nm²", "Selective deposition: HfCl₄ [hafnium tetrachloride], after each inhibitor, on two surfaces. The first is bare cubic TaN(100), distorted, and the second is amorphous SiO₂ with 4.1 OH per nm²"], "method": "Plane-wave PAW DFT, on periodic slabs. Learned potentials quenched any glass and proposed the poses and paths, and r²SCAN+rVV10 refined the lowest, so it gives the structures, bond lengths and charges. The other functionals' energies are single points on those structures, with hybrids only where the slab has a gap. A lower pose or path may exist, and only a few sorts of first reaction were searched. On a layer those were up to three sorts at what is left of the surface, and one attack on the inhibitor.", "known_errors": "Such calculations failed our test of whether they predict a measured selectivity. A kinetic rule, which we fixed beforehand, turned their energies into a call of growth on one surface, on the other, or with no selectivity. It was right for 22 of 50 published cases (44%), where always saying “no selectivity” is right for 25. Of the 25 selective cases it got 6 and had 3 backwards, and it called 9 of the other 25 selective. Where all the functionals agreed it was right for 19 of 38. On 24 further cases it got 11, as does that same guess. This tests the slabs, the energies and that rule together, and says nothing of any one energy's accuracy. The simpler comparisons of rates that are given here weren't tested themselves, and neither they nor the methods' agreement should be read as a forecast of whether or where a film grows. Each surface is one small, ideal patch, which is taken to stay as it is. A rate is that of the most reactive site that was found, however scarce, so a face with few such sites can seem as reactive as one with many. Steps, grain boundaries, dirt, later reactions, the precursor's decomposition in the gas and the growth of nuclei are left out, so a ratio of first steps' rates isn't a film's selectivity. This method's transition states missed our check against measurements: r²SCAN+rVV10 put 18 of 19, mostly of small molecules on silicon and metals, lower against the gas than experiments do, and was off by 0.38 eV on average (76% of their mean size, or 3.7 decades in a rate at 250 °C), and rev-vdW-DF2 by 0.30 eV (59%). A second check judged r²SCAN+rVV10's mean errors by pass marks that we fixed beforehand. Its measurements are mostly of small molecules, and its desorptions mostly of weakly bound ones, near 200 K. The 55 free-energy barriers to desorption from metals were 22% off, mostly too high, which passes, but is no better than guessing one value for all (rev-vdW-DF2 was 30% off, mostly too low, and misses). Without Au and Ag r²SCAN+rVV10's error is 32%, which would miss. The 31 on bare oxides and graphite were 18% off, which passes (rev-vdW-DF2 was 29% off, and misses). The 20 prefactors of desorption were 1.5 decades off, mostly too high, which only just passes, but is no better than guessing one value for all. The 16 free-energy barriers to a first reaction on metals were 26% off, mostly too low, which misses (rev-vdW-DF2 was 26% off, mostly too low, and misses). The 14 free-energy barriers to a layer's decomposition on metals were 51% off, mostly too high, which misses, and is no better than guessing one value for all (rev-vdW-DF2 was 50% off, and misses). The worst was four times too high, in a perfect layer that left its fragments no free site, and 3 more layers gave no value. The 10 chances that a precursor reacts at a collision were 4.2 decades off, too high in 8, which misses, and is no better than guessing one value for all (rev-vdW-DF2 was 4.0 decades off, too high in 8, and misses). About half of those references are our estimates from the dose that saturates a face, whereas the calculation is for its best site. The 12 chances that H₂ or CH₄ reacts at a collision with a metal were 1.6 decades off, too high in 12, which passes (rev-vdW-DF2 was 1.0 decades off, too high in 10, and passes). The 43 full layers' densities were 27% off, which misses. On metals the outcome was right for 42 of 43 molecules that react on heating, and 18 of 27 that leave whole, which misses. Another 5 of its slowest cases hadn't ended. No rate was checked for a precursor of Mo, Ru or Hf, on a native oxide, or for any precursor on a layer. The TaN(100) slab isn't in its lowest form. The values here count from the slab as it was prepared, unless they say otherwise. We didn't test whether a state has taken a lower form. Our TaN(100) has only three planes, which may be too few. The SiO₂ slab isn't in its lowest form. The values here count from the slab as it was prepared, unless they say otherwise.", "definitions": "Energies are electronic ones, in eV, with no zero-point term. A binding energy, a top and a reaction energy count from the surface and the molecule apart, and are negative where they lie lower. A reaction's top is its highest saddle, or what stands in for one, and its products may lie higher still. Its barrier is that top above the whole molecule's bound state, as it's given. No barrier was searched between that state and the gas or a path's start, so the desorption barrier is taken as the binding's size. A reaction's values are those of the site where its path was followed, and its product may lie lower at another. A table of the fastest reaction's rates takes each method's own fastest at each temperature. But on a layer each reaction's way in from the gas was followed too, and gives the top where it's the harder step. A star marks what is bound to the surface, and ·H a molecule or ligand that has taken up a hydrogen.", "rates": {"about": "Rates are by transition-state theory, from each named method's energies on r²SCAN+rVV10's structures, with a value for each temperature. The spread is the range of the methods' logarithms. rev-vdW-DF2 and optB88-vdW are close kin, so their agreement shows little. Gases are ideal, with their translation, rigid rotation, symmetry number and spin. Calculated vibrations are r²SCAN+rVV10's harmonic ones, of the whole molecule and of the surface's light atoms that it engages. A small imaginary one counts as real, and any under 50 cm⁻¹ is raised to that. Estimated vibrations come from a rule of ours, which turns a gas's rigid motions into soft vibrations and is fitted to calculated ones, so their prefactors are only typical ones. On 919 calculated states, most of them outside that fit, it misses the free energy's thermal part by 12% on average (about 13-fold in a rate at 280 °C), and by far more with bulky ligands, so it's shifted to match a like calculated state where there is one. Every site is taken to cover 0.2 nm², to match the calculated one, to ignore its neighbours and to trap each molecule that strikes it while it's empty. Desorption follows from that by detailed balance. “At once” marks a constant over kT/h, about 10¹³ s⁻¹, where this theory fails and no spread is given. A reaction's rate is how fast an unreacted site is converted for good, if that were its only reaction. A product can fall back until its by-product leaves, or until a further step uses it up, which is assumed to take a second. Only the time that a site spends unreacted is counted, so a rate can exceed that step's. A reaction with no barrier, whose product lies below the bound molecule, is taken straight from the gas, with no wait as that molecule, so its rate is an upper limit. An H atom that splits off an arriving molecule on a metal is assumed not to return. The rate includes the wait for a molecule, so it can't exceed the collisions, and methods that all reach that limit may still differ on the barrier. Tunnelling, other conformers and a weakly bound molecule's free gliding are left out, so the spread isn't the whole error. These are single steps on an ideal face, and not rates of growth.", "celsius": [150, 250, 350], "pressures_Pa": {"precursor": 10, "inhibitor": 100}}, "surfaces": {"TaN(100)": {"is": "bare cubic TaN(100), distorted", "note": "Real cubic TaN has vacancies. This perfect, thin slab distorts, which lifts one top N in four and lowers the energy by about 0.17 eV for each top Ta. That pattern is this cell's, not a measured one, and an adsorbate can change it.", "work_function_eV": {"r²SCAN+rVV10": 3.34}}, "SiO₂": {"is": "amorphous SiO₂ with 4.1 OH per nm²", "note": "This is one patch of 1.5 nm² of one glass, whose sites differ from each other and from other patches'. It has strained small rings, and hollows about 5 Å deep.", "slab's_band_edges_from_the_vacuum_eV": {"r²SCAN+rVV10": {"highest_filled": -8.15, "lowest_empty": -1.93}, "HSE06-D3(BJ)": {"highest_filled": -9.09, "lowest_empty": -1.75}}}}, "precursor_on_the_clean_surfaces": {"TaN(100)": {"cell": "1.54 nm², 96 atoms before the gas, 3×3 k-points and 510 eV", "whole_molecule": {"held_by": "1 bond between its Hf and the face's N and 4 bonds between its Cl and the face's Ta", "shortest_distances_Å": {"its Hf to the face's N": 2.07, "its Cl to the face's Ta": 2.53}, "its_most_stretched_bond": "Hf–Cl, by 9%", "bader_charge_of_the_bound_molecule_e": -0.74, "binding_energy_eV": {"r²SCAN+rVV10": -4.22, "rev-vdW-DF2": -3.62, "optB88-vdW": -3.67, "spread": "0.60 eV (14%)"}, "vibrations": "calculated", "desorption": {"log10_prefactor_per_second_at_250_C": 18.7, "log10_rate_constant_per_second": {"r²SCAN+rVV10": [-30.2, -20.8, -14.5], "rev-vdW-DF2": [-23.0, -15.0, -9.6], "optB88-vdW": [-23.7, -15.5, -10.1], "spread": [7.2, 5.8, 4.9]}}}, "fastest_reaction_by_r²SCAN+rVV10_at_250_C": {"equation": "HfCl₄ → HfCl₃* + Cl*", "doubts": ["Some of these results are doubtful; see the notes after them."], "sort": "scission of its Hf–Cl bond", "lengths_at_its_top_Å": {"Hf–Cl, parting": 3.65}, "bader_charge_of_the_gas's_atoms_at_its_end_e": -0.91, "reaction_energy_eV": {"r²SCAN+rVV10": -3.59, "rev-vdW-DF2": -2.85, "optB88-vdW": -3.05, "spread": "0.74 eV (21%)"}, "vibrations": "calculated", "log10_prefactor_per_second_at_250_C": 13.0, "notes_on_the_results": {"doubts": ["An approximate top stands in for its transition state, so its rate is rough. By r²SCAN+rVV10 at 250 °C its product mostly falls back, so its rate rests on the assumed further step, and would be higher if that is quicker.", "Its saddle is DFT's version of a proposed path's top, and wasn't joined to the reactants and the product, so a higher one may lie on the way.", "Its reaction energy is that of a lower form of the product, to which no way was calculated."]}}}, "SiO₂": {"whole_molecule": {"held_by": "2 bonds between its Hf and the face's O and 2 hydrogen bonds between its Cl and the face's H", "shortest_distances_Å": {"its Hf to the face's O": 2.32, "its Cl to the face's H": 2.36}, "its_most_stretched_bond": "Hf–Cl, by 6%", "bader_charge_of_the_bound_molecule_e": -0.04, "binding_energy_eV": {"r²SCAN+rVV10": -1.32, "rev-vdW-DF2": -1.03, "optB88-vdW": -1.28, "HSE06-D3(BJ)": -1.36, "ωB97M-V": -1.44, "spread": "0.41 eV (31%)"}, "vibrations": "calculated", "desorption": {"log10_prefactor_per_second_at_250_C": 17.4, "log10_rate_constant_per_second": {"r²SCAN+rVV10": [3.0, 5.7, 7.6], "rev-vdW-DF2": [6.4, 8.5, 9.9], "optB88-vdW": [3.5, 6.2, 8.0], "HSE06-D3(BJ)": [5.4, 7.3], "ωB97M-V": [1.6, 4.6, 6.7]}}}, "fastest_reaction_by_r²SCAN+rVV10_at_250_C": {"equation": "O–H* + HfCl₄ → O–HfCl₃* + HCl", "sort": "exchange of its Cl with the face's O–H", "lengths_at_its_top_Å": {"O–H, parting": 1.39, "H–Cl, forming": 1.43, "Hf–O, forming": 2.1}, "reaction_energy_with_the_by_product_in_the_gas_eV": {"r²SCAN+rVV10": -0.56, "rev-vdW-DF2": -0.43, "optB88-vdW": -0.59, "HSE06-D3(BJ)": -0.66, "ωB97M-V": -0.67, "spread": "0.24 eV (43%)"}, "desorption_barrier_of_the_by_product_eV": {"r²SCAN+rVV10": 0.5, "rev-vdW-DF2": 0.4, "optB88-vdW": 0.49, "HSE06-D3(BJ)": 0.43, "ωB97M-V": 0.49, "spread": "0.10 eV (20%)"}, "vibrations": "calculated", "log10_prefactor_per_second_at_250_C": 12.5}}}, "inhibitor_on_the_clean_surfaces": {"TaN(100)": {"cell": "1.54 nm², 96 atoms before the gas, 3×3 k-points and 540 eV", "doubts": ["Some of these results are doubtful; see the notes after them."], "whole_molecule": {"held_by": "2 bonds between its O and the face's Ta and 2 bonds between its C and the face's Ta", "shortest_distances_Å": {"its O to the face's Ta": 2.08, "its C to the face's Ta": 2.3}, "its_most_stretched_bond": "C–O, by 16%", "bader_charge_of_the_bound_molecule_e": -1.18, "binding_energy_eV": {"r²SCAN+rVV10": -3.48, "rev-vdW-DF2": -3.02, "optB88-vdW": -3.16, "spread": "0.46 eV (13%)"}, "vibrations": "calculated", "desorption": {"log10_prefactor_per_second_at_250_C": 20.2, "log10_rate_constant_per_second": {"r²SCAN+rVV10": [-20.4, -12.6, -7.4], "rev-vdW-DF2": [-15.0, -8.3, -3.7], "optB88-vdW": [-16.7, -9.6, -4.8], "spread": [5.4, 4.3, 3.7]}}}, "fastest_reaction_by_r²SCAN+rVV10_at_250_C": {"equation": "Hacac → acac* + H*, by O–H scission, with the H going to the face's N", "doubts": ["Some of these results are doubtful; see the notes after them."], "sort": "scission of its O–H bond at the face's N", "lengths_at_its_top_Å": {"O–H, parting": 1.25, "H–N, forming": 1.41}, "bader_charge_of_the_gas's_atoms_at_its_end_e": -1.26, "vibrations": "calculated", "log10_prefactor_per_second_at_250_C": 13.2, "notes_on_the_results": {"doubts": ["Another proposed path, which might be lower, came to nothing in DFT."]}}, "other_reactions": [{"equation": "Hacac → C₅H₈O₂*, with new covalent bonds", "notes_on_the_results": {"doubts": ["At 250 °C its product mostly falls back."]}}], "notes_on_the_results": {"doubts": ["The single point of the bound molecule has a force of 0.14 eV/Å, where the run that made its structure had 0.03. That run had no spin, and the single point has moments."]}}, "SiO₂": {"whole_molecule": {"held_by": "1 hydrogen bond between its O and the face's H", "shortest_distances_Å": {"its O to the face's H": 1.67}, "bader_charge_of_the_bound_molecule_e": 0.05, "binding_energy_eV": {"r²SCAN+rVV10": -1.15, "rev-vdW-DF2": -1.07, "optB88-vdW": -1.32, "HSE06-D3(BJ)": -1.18, "ωB97M-V": -1.15, "spread": "0.25 eV (22%)"}, "vibrations": "calculated", "desorption": {"log10_prefactor_per_second_at_250_C": 18.1, "log10_rate_constant_per_second": {"r²SCAN+rVV10": [5.5, 7.9, 9.5], "rev-vdW-DF2": [6.5, 8.7, 10.2], "optB88-vdW": [3.5, 6.3, 8.2], "HSE06-D3(BJ)": [5.1, 7.6, 9.3], "ωB97M-V": [5.5, 7.9, 9.6], "spread": [3.0, 2.4, 2.0]}}}, "fastest_reaction_by_r²SCAN+rVV10_at_250_C": {"equation": "OH* + Hacac → acac* + H₂O", "doubts": ["Some of these results are doubtful; see the notes after them."], "sort": "condensation of its O–H with the face's O–H group", "lengths_at_its_top_Å": {"O–H, parting": 1.37, "Si–O, parting": 1.82, "H–O, forming": 1.07, "Si–O, forming": 1.77}, "desorption_barrier_of_the_by_product_eV": {"r²SCAN+rVV10": 0.53, "rev-vdW-DF2": 0.36, "optB88-vdW": 0.45, "HSE06-D3(BJ)": 0.33, "ωB97M-V": 0.49, "spread": "0.20 eV (38%)"}, "vibrations": "calculated", "log10_prefactor_per_second_at_250_C": 11.8, "notes_on_the_results": {"doubts": ["A stretch of its way has no located saddle, and a higher one may lie there."]}}, "other_reactions": [{"equation": "Hacac → acac* + H*, by O–H scission, opening one of the face's Si–O bonds", "notes_on_the_results": {"doubts": ["At 250 °C its product mostly falls back."]}}]}}, "inhibitor_layers": {"TaN(100)": {"form": "a layer of whole Hacac molecules (Hacac → Hacac*)", "doubts": ["Some of these results are doubtful; see the notes after them."], "molecules_in_the_cell": 4, "height_Å": 4.1, "bonds_to_the_face": {"O–Ta": {"for_each_molecule": 2.0, "mean_Å": 2.12}, "C–Ta": {"for_each_molecule": 1.2, "mean_Å": 2.37}}, "share_of_the_face_hidden_from_above": 0.87, "widest_opening_from_above_Å": 1.7, "widest_opening_with_one_missing_Å": 4.2, "energy_of_adding_the_first_eV": {"r²SCAN+rVV10": -3.47, "rev-vdW-DF2": -3.03, "optB88-vdW": -3.16, "spread": "0.44 eV (13%)"}, "notes_on_the_results": {"doubts": ["The program warned of the clean slab (uncompensated moments).", "The single point of the cell with 1 molecule lies 0.05 eV below its relaxation's last energy, so the two are in unlike electronic states.", "The single point of the cell with 5 molecules lies 0.10 eV below its relaxation's last energy, so the two are in unlike electronic states.", "In the layer with a hole other bonds changed as DFT relaxed it (1 C–O parted), which its energy includes."]}}, "SiO₂": {"doubts": ["Some of these results are doubtful; see the notes after them."], "molecules_in_the_cell": 1, "molecules_per_nm2": 0.7, "height_Å": 4.3, "bonds_to_the_face": {"O–Si": {"for_each_molecule": 2.0, "mean_Å": 1.82}}, "hydrogen_bonds": {"the face's O–H to its O": {"for_each_molecule": 1.0, "mean_Å": 1.97}}, "share_of_the_face_hidden_from_above": 0.24, "widest_opening_from_above_Å": 8.0, "face's_protons_left_in_the_cell": {"O–H": 7}, "energy_of_adding_the_first_eV": {"r²SCAN+rVV10": -1.19, "rev-vdW-DF2": -1.0, "optB88-vdW": -1.19, "HSE06-D3(BJ)": -1.16, "ωB97M-V": -1.25, "spread": "0.25 eV (21%)"}, "notes_on_the_results": {"doubts": ["By r²SCAN+rVV10 this form wouldn't be taken up in 100 s at 100 Pa and then stay for a second, between 100 and 300 °C, so the layer may not form.", "The layer that we call full hides 24% of the face, not counting the face's own groups, and has an opening 8.0 Å wide. One more molecule can be added, and only our criterion on its energy stops the layer there."]}}}, "precursor_on_a_full_layer": {"SiO₂": "It wasn't calculated, since this layer isn't shown to stay at any of these temperatures, by any of the methods."}, "precursor_on_a_layer_with_one_molecule_missing": {"TaN(100)": {"cell": "1.54 nm², with 141 atoms in the slab and its layer, 3×3 k-points and a cutoff of 540 eV", "not_searched": ["The products of scission of its Hf–Cl bond didn't keep their bonds as DFT relaxed them."], "whole_molecule": {"held_by": "bonding of its Hf to the face's N and bonding of its Cl to the face's Ta", "shortest_distances_Å": {"its Cl to the face's Ta": 2.62, "its Hf to the face's N": 2.0}, "height_of_its_Hf_above_the_undisturbed_layer's_highest_heavy_atom_Å": -1.6, "bader_charge_of_the_bound_molecule_e": -0.33, "binding_energy_eV": {"r²SCAN+rVV10": -2.12, "rev-vdW-DF2": -1.6, "optB88-vdW": -1.88, "spread": "0.52 eV (25%)"}, "vibrations": "estimated", "desorption": {"log10_prefactor_per_second_at_250_C": 18.8, "log10_rate_constant_per_second": {"r²SCAN+rVV10": [-5.7, -1.0, 2.2], "rev-vdW-DF2": [0.6, 4.1, 6.5], "optB88-vdW": [-2.8, 1.3, 4.1], "spread": [6.3, 5.1, 4.3]}}}, "fastest_reaction_by_r²SCAN+rVV10_at_250_C": {"equation": "[O]H* + HfCl₄ → [O]HfCl₃* + HCl, where the inhibitor's group is in square brackets", "doubts": ["Some of these results are doubtful; see the notes after them."], "sort": "an attack at the inhibitor's own O–H", "vibrations": "estimated", "notes_on_the_results": {"doubts": ["No barrier was found on the path to its product, so its rate is an upper limit.", "That nothing hinders its way from the gas is the learned potential's finding alone.", "In the learned potential its products didn't keep the equation's bonds while they lay together on the surface, so only their energy apart is given."]}}, "other_reactions": [{"equation": "HfCl₄ → its products* (Hf–Cl parted)", "doubts": ["Some of these results are doubtful; see the notes after them."], "r²SCAN+rVV10": {"reaction_energy_eV": -2.43}, "notes_on_the_results": {"doubts": ["No barrier was found.", "That nothing hinders its way from the gas is the learned potential's finding alone."]}}]}, "SiO₂": "It wasn't calculated, since this layer isn't shown to stay at any of these temperatures, by any of the methods."}, "run_times": {"about": "Measured hours of all the calculations that this pair draws on, most of which other records share. A card is a GPU.", "programs": ["dft", "dft", "PET-MAD-S 1.6.0", "simple-dftd3 1.7"], "r²SCAN+rVV10": {"core_hours": 3830.89}, "rev-vdW-DF2": {"core_hours": 251.89}, "optB88-vdW": {"core_hours": 272.86}, "HSE06-D3(BJ)": {"core_hours": 0.23, "card_hours": 0.08}, "ωB97M-V": {"core_hours": 0.59, "card_hours": 0.17}, "searches, and other runs": {"core_hours": 714.27, "card_hours": 0.19}}}